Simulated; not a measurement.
{"formula": "Sr2CuO2Cl2", "space_group": "I4/mmm", "property": "the electronic and static permittivities, Born charges and optical vibrations at Γ", "method": {"name": "the dielectric response, starting from the crystal as relaxed in r²SCAN0", "program": "our DFT code", "run_in": "r²SCAN, with HSE06's ε∞", "as_run": ["A magnet's response isn't set up here in r²SCAN0, so the crystal was relaxed again in r²SCAN. Its cell is then 0.9% larger, and its gap on the k-mesh is 0.67 eV."], "in_general": "Perturbation theory gives the electronic permittivity and, except in most magnets, the Born charges. Where it can't take the ground state's functional, another stands in. Harmonic vibrations give the ions' part. Against measurements, r²SCAN's electronic permittivity was typically 5% off (HSE06's 2%), at worst 31% high or 66% low, and the top frequency 3%. Across 120 crystals, r²SCAN's static permittivity was typically 4% off below 20, and 21% above. Our DFT code gives the electrons' response and force constants. A repeat uses VASP. Our own scripts take slopes where runs give only forces or Berry phases, impose symmetry and sum rules, find the modes, and apply Gonze and Lee's formulas.", "caveats": ["Our DFT code calculated the vibrations at Γ and the Born charges in r²SCAN, from the forces and the Berry phases with atoms moved, for the relaxed crystal, in its magnetic order and averaged over that order's domains. Perturbation theory here doesn't take that functional with spin, so the electronic permittivity is HSE06's, on the same structure. In our tests HSE06's electronic permittivity was 5% below the measured one in MnO, and 7 to 25% below PBEsol+U's in four oxides."]}, "notes": ["A magnet's response isn't set up here in r²SCAN0, so the crystal was relaxed again in r²SCAN. Its cell is then 0.9% larger, and its gap on the k-mesh is 0.67 eV.", "Our DFT code calculated the vibrations at Γ and the Born charges in r²SCAN, from the forces and the Berry phases with atoms moved, for the relaxed crystal, in its magnetic order and averaged over that order's domains. Perturbation theory here doesn't take that functional with spin, so the electronic permittivity is HSE06's, on the same structure. In our tests HSE06's electronic permittivity was 5% below the measured one in MnO, and 7 to 25% below PBEsol+U's in four oxides."], "structure": {"cell": {"a": 3.95, "c": 15.712}, "sites": [["Sr", "4e", 0, 0, 0.394], ["Cu", "2a", 0, 0, 0], ["O", "4c", 0, 0.5, 0], ["Cl", "4e", 0, 0, 0.1818]], "relaxed_in": "r²SCAN0", "starting_structure": "a measured one from the Crystallography Open Database"}, "values": {"electronic_permittivity": "3.74 (in HSE06, on the structure from r²SCAN)", "static_permittivity": 9.6, "refractive_index": "1.935 (in HSE06, on the structure from r²SCAN)", "birefringence": "0.141 (in HSE06, on the structure from r²SCAN)", "lowest_optical_vibration_at_Γ_in_cm⁻¹": "96 (in r²SCAN)", "highest_vibration_at_Γ_without_the_longitudinal_shift_in_cm⁻¹": "510 (in r²SCAN)", "highest_vibration_at_Γ_with_the_longitudinal_shift_in_cm⁻¹": 574}, "notes_on_the_results": {"notes": ["Electronic permittivity ε∞, with the ions held: 3.92 in the plane of a and b and 3.38 along c, with a mean of 3.74. Well below the gap and above the vibrations, the mean gives a refractive index of 1.935, and the birefringence is 0.141, with the lower index for a field along c.", "Born charges in e, as means over directions: Sr +2.46, Cu +2.02 (principal values +1.00, +2.54 and +2.54), O −2.18 (principal values −3.12, −1.86 and −1.55), Cl −1.29.", "Static permittivity, with the ions free and the cell held: 9.35 in the plane of a and b and 10.1 along c, with a mean of 9.59. Of the 5.85 that the ions add to the mean, 1.89 comes from the vibration at 136 cm⁻¹ (kinetic energy 63% Cl and 36% Sr), 1.85 from that at 171 cm⁻¹ (48% Sr, 25% Cu and 20% Cl) and 1.01 from that at 336 cm⁻¹ (84% O and 15% Cu). The polar vibrations' mean frequency, weighted by what each adds and taken over inverse squares, is 174 cm⁻¹.", "Optical vibrations at Γ, without the longitudinal shift, in cm⁻¹: 96 (×2), 136*, 136* (×2), 148*, 160, 171* (×2), 179 (×2), 223, 245, 336* (×2), 364*, 510* (×2). Those marked * are infrared-active. The lowest one's kinetic energy is 82% Sr and 18% Cl, and the highest one's 90% O. With the field that a long polar wave brings, the highest frequency in any direction is 574 cm⁻¹, and that vibration's kinetic energy is 85% O and 12% Cu.", "For comparison, the crystal was relaxed again and calculated wholly in PBEsol, with a U of 7 eV on Cu. Its volume there is 2.6% smaller. That gives a mean electronic permittivity of 5.16 and a static one of 11.5, with the lowest vibration at 94 cm⁻¹."]}, "run_times": {"this_calculation": ["Our DFT code, r²SCAN single point (14 atoms, 36 k-points, spin-polarised): 7 s on 4 vCPUs (AMD EPYC).", "Our DFT code, r²SCAN single point, 2 runs (14 atoms, spin-polarised): 7 s (200 k-points) and 11 s (192 k-points) on 16 vCPUs.", "Our DFT code, r²SCAN relaxation (14 atoms, 72 k-points, spin-polarised, 6 steps): 9 s on 16 vCPUs (AMD EPYC).", "Our DFT code, r²SCAN single point with band energies, 3 runs (14 atoms, 200 k-points, spin-polarised): from 11 s (bands at 65 k-points) to 16 s (bands at 106 k-points) on 16 vCPUs (AMD EPYC), summing to 38 s.", "Our DFT code, r²SCAN finite-difference Γ-point phonons with their ground state (14 atoms, 120 k-points, spin-polarised): 9.4 min on 16 vCPUs (Intel Xeon).", "Our DFT code, r²SCAN single point with Berry-phase polarisation, 11 runs (14 atoms, 7×7×7 k-mesh, spin-polarised): 67 s to 5.0 min each on 16 vCPUs, summing to 26 min.", "Our DFT code, HSE06 single point (14 atoms, 36 k-points, spin-polarised): 34 s on 16 vCPUs (Intel Xeon).", "Our DFT code, HSE06 DFPT permittivity and Born charges with their ground state (14 atoms, 36 k-points, spin-polarised): 8.7 min on 32 vCPUs (Intel Xeon).", "Our DFT code, PBEsol+U single point, 6 runs (14 atoms, spin-polarised): from 4 s (24 k-points, light settings) to 17 s (192 k-points) on 4 vCPUs (AMD EPYC), summing to 55 s.", "Our DFT code, PBEsol+U search for the lowest filling of the orbitals, 2 runs (14 atoms, 15 k-points, spin-polarised, light settings): 3 to 4 s each on 4 vCPUs (AMD EPYC).", "Our DFT code, PBEsol+U relaxation (14 atoms, 72 k-points, spin-polarised, 5 steps): 8 s on 16 vCPUs (AMD EPYC).", "Our DFT code, PBEsol+U single point with band energies, 3 runs (14 atoms, 200 k-points, spin-polarised): from 9 s (bands at 44 k-points) to 17 s (bands at 106 k-points) on 16 vCPUs, summing to 42 s.", "Our DFT code, PBEsol+U DFPT Γ-point phonons, permittivity and Born charges with their ground state (14 atoms, 75 k-points, 672-point k-mesh for the field's response in a reduced basis, spin-polarised): 4.5 min on 16 vCPUs (AMD EPYC).", "Together these used 16 vCPU-hours."]}}